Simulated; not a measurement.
{"material": "Sb(0001) on TaN-ended Ta₂N(−12−11) (ε-Fe₂N structure)", "family": "metal films on conducting carbides and nitrides", "design": {"metal": "Sb(0001)", "substrate": "Ta2N(-12-11):TaN"}, "interface": "Sb(0001) on TaN-ended Ta₂N(−12−11) (ε-Fe₂N structure)", "metal_structure": "α-arsenic", "model": "A clean film on a clean face, at 0 K. It is strained to a common cell with at least six of its atoms to a layer, and never to a smaller one or a multiple of that, even where the two lattices match, so it usually meets the face at many different sites. The work of adhesion is the work to part them, or twice the metal's surface energy if that is less. The contact angle follows from it by the Young–Dupré equation.", "method": "r²SCAN+rVV10 with PAW at 450 eV, in the DFT code. The learned potential PET-MAD searched for the face's reconstruction and the film's placing, and DFT relaxed the lowest that it found, with the ceramic's lower half held and the film's outer layers rigid. There is no dipole correction. Each material's crystal and surface energy, and an insulator's band edges, were calculated once beforehand, and aren't among this design's timed runs.", "check_against_measurements": {"summary": "The work of adhesion was compared with published wetting, mostly read at second hand (Samsonov 1980, Xiao 1996, Nicholas 1998, Frage 2002, and others). Nearly all is of liquid drops, whose works were divided by 0.78, the median ratio of the liquids' measured tensions to the calculated surface energies. Only six pairs on these crystals were scored, too few for a verdict. Changes between Ag, Cu, Co and Ni on TiN were 0.89 J/m² off, against 1.68 for predicting none. The one change of substrate was 2.7 J/m² off, against a single doubtful angle for Co on ZrN, so the least change is supported only for a change of metal. On TiN and TiC, Ag, Cu, Co and Sn came out 0.5 to 1.2 J/m² too high. Pairs that reacted in the laboratory or were disputed were left out, though some are allowed here, such as Co on TiC. The angle was not scored, and the height is unchecked. Those six are all on the rock salt structure. Two that were found later, Cu on Mo₂C and Ag on Ti₂SnC, were missed by 0.1 and 0.2 J/m². The second was calculated to wet fully, so its value is just twice silver's surface energy. The other structures are unchecked, as are films of Sb, Bi and compounds.", "properties": {"work of adhesion": {"bar": "missed, with an error in a change of 1.30 J/m² where at most 0.45 was allowed, on 4 independent changes where 8 were needed", "least_change_taken_as_resolved": "1.5 J/m²"}}}, "known_limit": "The work to part is the strained film's, while the metal's surface energy is the unstrained one. The contact angle, the cap on the work of adhesion and any interface energy therefore mix the two, and may be biased where the strain changes the film's area by over 5%, as it does in this cell. The size of that bias wasn't calculated.", "warnings": ["This face's ending names its highest atoms, or an ionic crystal's highest cation, which needn't make up its whole outer plane.", "To fit the cell, the film is strained by over 7% in one direction, far more than a thick film would hold. The work to part is that strained film's, while the metal's surface energy, which sets the contact angle and caps the work of adhesion, is the unstrained one."], "work_of_adhesion_J_per_m2": 0.6, "work_to_part_J_per_m2": 1.5, "work_to_part_before_sides_relax_J_per_m2": 1.99, "work_to_part_by_PET_MAD_J_per_m2": 1.27, "contact_angle_degrees": 0, "metal_surface_energy_J_per_m2": 0.3, "ceramic_surface_energy_mean_of_both_faces_J_per_m2": 2.78, "first_layer_above_highest_ceramic_atom_angstrom": 2.29, "first_layer_to_nearest_ceramic_atom": {"Sb–Ta": {"least_angstrom": 2.77, "mean_angstrom": 2.86}, "Sb–N": {"least_angstrom": 2.99, "mean_angstrom": 3.36}}, "in_the_top_angstrom_of_a_cell_of_the_bare_face": "2 N and 6 Ta", "area_angstrom2": 102.1, "film_principal_strains": [-0.0224, -0.0801], "angle_as_laid_between_film_shortest_in_plane_bond_and_face_shortest_repeat_degrees": 14.5, "k_mesh": [4, 2, 1], "crystals": ["Ta₂N is indexed in P-31m, with a = 5.279 Å, c = 4.921 Å, as DFT relaxed it. It started from the Materials Project's entry mp-1079438, which PET-MAD relaxed first.", "Sb is indexed in R-3m, with a = 4.328 Å, c = 11.344 Å, as DFT relaxed it. It started from the Crystallography Open Database's entry 9009655, which PET-MAD relaxed first."], "structure_relaxed_by_PET_MAD": {"cell_angstrom": [[7.217, 0.0, 0.0], [-2.849, 14.149, 0.0], [0.0, 0.0, 30.99]], "elements": ["Ta", "Ta", "Ta", "Ta", "Ta", "Ta", "N", "N", "N", "N", "Ta", "Ta", "Ta", "Ta", "Ta", "Ta", "N", "N", "Ta", "Ta", "Ta", "Ta", "Ta", "Ta", "N", "N", "N", "N", "Ta", "Ta", "Ta", "Ta", "Ta", "Ta", "N", "N", "Ta", "Ta", "Ta", "Ta", "Ta", "Ta", "N", "N", "N", "N", "Ta", "Ta", "Ta", "Ta", "Ta", "Ta", "N", "N", "Ta", "Ta", "Ta", "Ta", "Ta", "Ta", "N", "N", "N", "N", "Ta", "Ta", "Ta", "Ta", "Ta", "Ta", "N", "N", "Sb", "Sb", "Sb", "Sb", "Sb", "Sb", "Sb", "Sb", "Sb", "Sb", "Sb", "Sb", "Sb", "Sb", "Sb", "Sb", "Sb", "Sb", "Sb", "Sb", "Sb", "Sb", "Sb", "Sb", "Sb", "Sb", "Sb", "Sb", "Sb", "Sb", "Sb", "Sb", "Sb", "Sb", "Sb", "Sb", "Sb", "Sb", "Sb", "Sb", "Sb", "Sb"], "positions_angstrom": [[-0.902, 12.551, 13.506], [0.481, 5.48, 13.51], [4.404, 10.292, 13.595], [5.827, 3.195, 13.594], [2.395, 7.806, 13.644], [3.81, 0.734, 13.598], [4.2, 12.36, 13.438], [5.622, 5.287, 13.529], [0.324, 7.598, 13.494], [1.747, 0.479, 13.492], [0.088, 9.735, 13.293], [1.454, 2.635, 13.346], [2.048, 12.2, 13.251], [3.517, 5.103, 13.3], [5.431, 7.394, 13.244], [6.852, 0.308, 13.203], [3.902, 8.623, 12.364], [5.326, 1.548, 12.347], [2.405, 9.846, 11.377], [3.823, 2.774, 11.378], [4.321, 12.215, 11.262], [5.74, 5.128, 11.282], [0.481, 7.5, 11.29], [1.9, 0.433, 11.28], [0.266, 9.642, 11.171], [1.69, 2.571, 11.181], [2.177, 11.989, 11.146], [3.605, 4.913, 11.171], [1.997, 14.147, 10.946], [3.421, 7.063, 10.971], [-1.882, 9.39, 10.959], [-0.445, 2.311, 10.957], [0.045, 11.768, 10.946], [1.481, 4.691, 10.972], [-1.42, 12.988, 9.949], [0.007, 5.905, 9.959], [5.746, 7.113, 8.975], [7.17, 0.038, 8.975], [0.46, 9.472, 8.974], [1.884, 2.397, 8.974], [2.39, 11.829, 8.974], [3.814, 4.754, 8.974], [2.184, 13.968, 8.788], [3.608, 6.893, 8.788], [-1.678, 9.251, 8.788], [-0.253, 2.177, 8.788], [-1.838, 11.378, 8.619], [-0.414, 4.303, 8.619], [0.067, 13.706, 8.619], [1.492, 6.631, 8.619], [3.411, 9.024, 8.574], [4.836, 1.95, 8.574], [1.892, 10.266, 7.622], [3.317, 3.191, 7.622], [0.38, 11.506, 6.736], [1.805, 4.431, 6.736], [2.372, 13.814, 6.606], [3.796, 6.739, 6.606], [-1.487, 9.098, 6.606], [-0.062, 2.023, 6.606], [-1.685, 11.241, 6.297], [-0.261, 4.166, 6.297], [0.232, 13.583, 6.298], [1.656, 6.509, 6.298], [1.37, 8.58, 6.499], [2.795, 1.505, 6.499], [3.445, 11.113, 6.504], [4.869, 4.039, 6.504], [-1.95, 13.413, 6.347], [-0.525, 6.339, 6.347], [5.266, 7.505, 5.5], [6.69, 0.43, 5.5], [5.282, 7.694, 16.113], [9.254, 5.572, 15.829], [5.749, 11.507, 16.174], [9.357, 10.116, 15.316], [5.807, 15.956, 16.213], [9.447, 13.842, 15.91], [2.276, 17.636, 16.317], [9.924, 7.936, 17.409], [6.475, 5.576, 17.706], [3.232, 11.622, 17.65], [6.898, 9.427, 17.736], [3.51, 15.627, 17.893], [7.031, 13.724, 17.631], [7.138, 17.762, 17.944], [7.941, 7.464, 20.199], [4.224, 5.443, 20.199], [8.158, 11.507, 20.199], [4.441, 9.486, 20.199], [8.375, 15.55, 20.199], [4.658, 13.528, 20.199], [4.875, 17.571, 20.199], [5.536, 7.464, 21.709], [9.036, 5.443, 21.709], [5.753, 11.507, 21.709], [9.253, 9.486, 21.709], [5.97, 15.55, 21.709], [9.47, 13.528, 21.709], [2.47, 17.571, 21.709], [10.347, 7.464, 23.98], [6.63, 5.443, 23.98], [3.347, 11.507, 23.98], [6.847, 9.486, 23.98], [3.564, 15.55, 23.98], [7.064, 13.528, 23.98], [7.281, 17.571, 23.98], [7.941, 7.464, 25.49], [4.224, 5.443, 25.49], [8.158, 11.507, 25.49], [4.441, 9.486, 25.49], [8.375, 15.55, 25.49], [4.658, 13.528, 25.49], [4.875, 17.571, 25.49]]}, "structure_relaxed_by_DFT": {"cell_angstrom": [[7.217, 0.0, 0.0], [-2.849, 14.149, 0.0], [0.0, 0.0, 30.99]], "elements": ["Ta", "Ta", "Ta", "Ta", "Ta", "Ta", "N", "N", "N", "N", "Ta", "Ta", "Ta", "Ta", "Ta", "Ta", "N", "N", "Ta", "Ta", "Ta", "Ta", "Ta", "Ta", "N", "N", "N", "N", "Ta", "Ta", "Ta", "Ta", "Ta", "Ta", "N", "N", "Ta", "Ta", "Ta", "Ta", "Ta", "Ta", "N", "N", "N", "N", "Ta", "Ta", "Ta", "Ta", "Ta", "Ta", "N", "N", "Ta", "Ta", "Ta", "Ta", "Ta", "Ta", "N", "N", "N", "N", "Ta", "Ta", "Ta", "Ta", "Ta", "Ta", "N", "N", "Sb", "Sb", "Sb", "Sb", "Sb", "Sb", "Sb", "Sb", "Sb", "Sb", "Sb", "Sb", "Sb", "Sb", "Sb", "Sb", "Sb", "Sb", "Sb", "Sb", "Sb", "Sb", "Sb", "Sb", "Sb", "Sb", "Sb", "Sb", "Sb", "Sb", "Sb", "Sb", "Sb", "Sb", "Sb", "Sb", "Sb", "Sb", "Sb", "Sb", "Sb", "Sb"], "positions_angstrom": [[-0.933, 12.552, 13.475], [0.455, 5.465, 13.494], [4.427, 10.287, 13.545], [5.787, 3.179, 13.601], [2.389, 7.833, 13.646], [3.806, 0.705, 13.558], [4.151, 12.362, 13.402], [5.592, 5.277, 13.502], [0.313, 7.611, 13.485], [1.724, 0.51, 13.46], [0.045, 9.742, 13.268], [1.438, 2.644, 13.3], [2.018, 12.208, 13.227], [3.504, 5.114, 13.243], [5.419, 7.393, 13.235], [6.841, 0.309, 13.183], [3.878, 8.621, 12.356], [5.307, 1.553, 12.336], [2.396, 9.838, 11.32], [3.822, 2.77, 11.331], [4.316, 12.216, 11.252], [5.737, 5.128, 11.267], [0.464, 7.492, 11.292], [1.876, 0.432, 11.251], [0.262, 9.645, 11.179], [1.687, 2.581, 11.169], [2.174, 11.976, 11.146], [3.593, 4.904, 11.156], [1.978, 14.149, 10.926], [3.39, 7.067, 10.955], [-1.901, 9.413, 10.955], [-0.469, 2.349, 10.939], [0.054, 11.762, 10.916], [1.487, 4.692, 10.923], [-1.413, 12.976, 9.945], [0.009, 5.903, 9.958], [5.746, 7.113, 8.975], [7.17, 0.038, 8.975], [0.46, 9.472, 8.974], [1.884, 2.397, 8.974], [2.39, 11.829, 8.974], [3.814, 4.754, 8.974], [2.184, 13.968, 8.788], [3.608, 6.893, 8.788], [-1.678, 9.251, 8.788], [-0.253, 2.177, 8.788], [-1.838, 11.378, 8.619], [-0.414, 4.303, 8.619], [0.067, 13.706, 8.619], [1.492, 6.631, 8.619], [3.411, 9.024, 8.574], [4.836, 1.95, 8.574], [1.892, 10.266, 7.622], [3.317, 3.191, 7.622], [0.38, 11.506, 6.736], [1.805, 4.431, 6.736], [2.372, 13.814, 6.606], [3.796, 6.739, 6.606], [-1.487, 9.098, 6.606], [-0.062, 2.023, 6.606], [-1.685, 11.241, 6.297], [-0.261, 4.166, 6.297], [0.232, 13.583, 6.298], [1.656, 6.509, 6.298], [1.37, 8.58, 6.499], [2.795, 1.505, 6.499], [3.445, 11.113, 6.504], [4.869, 4.039, 6.504], [-1.95, 13.413, 6.347], [-0.525, 6.339, 6.347], [5.266, 7.505, 5.5], [6.69, 0.43, 5.5], [5.316, 7.681, 16.075], [9.328, 5.486, 15.716], [5.732, 11.648, 16.165], [9.326, 10.159, 15.236], [5.891, 15.885, 16.186], [9.59, 13.939, 15.832], [2.411, 17.702, 16.366], [9.922, 7.879, 17.265], [6.587, 5.642, 17.708], [3.183, 11.639, 17.581], [6.973, 9.471, 17.526], [3.597, 15.666, 17.92], [7.148, 13.734, 17.66], [7.188, 17.74, 17.882], [7.946, 7.468, 20.147], [4.229, 5.446, 20.147], [8.163, 11.51, 20.147], [4.446, 9.489, 20.147], [8.38, 15.553, 20.147], [4.663, 13.532, 20.147], [4.88, 17.574, 20.147], [5.54, 7.468, 21.657], [9.04, 5.446, 21.657], [5.757, 11.51, 21.657], [9.257, 9.489, 21.657], [5.974, 15.553, 21.657], [9.474, 13.532, 21.657], [2.474, 17.574, 21.657], [10.351, 7.468, 23.928], [6.634, 5.446, 23.928], [3.352, 11.51, 23.928], [6.852, 9.489, 23.928], [3.569, 15.553, 23.928], [7.068, 13.532, 23.928], [7.286, 17.574, 23.928], [7.946, 7.468, 25.438], [4.229, 5.446, 25.438], [8.163, 11.51, 25.438], [4.446, 9.489, 25.438], [8.38, 15.553, 25.438], [4.663, 13.532, 25.438], [4.88, 17.574, 25.438]]}, "work_of_adhesion_is_capped": "The calculated work to part is larger than the metal's own work of cohesion, so the work of adhesion is the latter. The work to part is the interface's, and a margin of under about 0.1 J/m² doesn't settle which would break first.", "run_times": ["search of a film's placings with PET-MAD (114 atoms): 123 s on 16 vCPUs (AMD EPYC).", "r²SCAN+rVV10 relaxation of a slab, 5 runs (42 to 114 atoms): 60 to 493 s each on 16 vCPUs (AMD EPYC, Intel Xeon)."]}